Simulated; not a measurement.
{"formula": "Pd7Cu4Sn", "space_group": "P-3m1", "property": "Bader charges", "method": {"name": "r²SCAN, with Bader's analysis of the density", "program": "our DFT code", "known_error": "In our tests on over 100 crystals, our DFT code's and VASP's mean charges of an element differed by 0.01 e in the median, and by about 0.3 e at most, in perchlorates, where our DFT code's match a calculation with all the electrons."}, "notes": ["Sites are numbered by element in the order of the structure's list, and are given only where an element's atoms differ by 0.05 e or more.", "A Bader charge is not an oxidation state: in a salt it's usually smaller, and in an alloy it also counts how the atoms share the space.", "Our own script averages the atoms' charges, and gives any maximum of the density on a bond between two like atoms of a non-metal or metalloid to those atoms.", "Electrons between the atoms, as in an electride, count as an atom's unless the density has a maximum there.", "The values leave out spin–orbit coupling."], "structure": {"cell": {"a": 4.315, "c": 10.639}, "sites": [["Pd", "1a", 0, 0, 0], ["Pd", "2c", 0, 0, 0.2547], ["Pd", "2d", "1/3", "2/3", 0.1486], ["Pd", "2d", "1/3", "2/3", 0.4117], ["Cu", "2d", "1/3", "2/3", 0.6799], ["Cu", "2d", "1/3", "2/3", 0.9101], ["Sn", "1b", 0, 0, 0.5]], "relaxed_in": "r²SCAN", "starting_structure": "a calculated one from the Alexandria database"}, "values": {"mean_charges_e": {"Pd": -0.26, "Cu": 0.24, "Sn": 0.87}, "charges_of_unlike_sites_e": {"Pd1": -0.19, "Pd2": -0.25, "Pd3": -0.19, "Pd4": -0.38}, "mean_basin_volumes_Å3": {"Pd": 15.9, "Cu": 11.4, "Sn": 14.7}}, "ground_state": {"method": "r²SCAN", "program": "our DFT code", "energy_above_hull_meV_per_atom": 66, "magnetic_order": "none"}, "run_times": {"this_property": ["Our DFT code, r²SCAN single point with Bader charges (12 atoms, 576 k-points): 53 s on 4 vCPUs (Intel Xeon)."]}}